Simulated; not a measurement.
{"formula": "CaLaAgSe3", "space_group": "P2_1/m", "property": "orbital make-up of the electronic states", "method": {"name": "r²SCAN+rVV10, with Löwdin's projections of the states", "program": "our DFT code", "known_error": "In our tests on 61 crystals, our DFT code and VASP agreed within 0.05 eV on a centre and 1 point on a share nine times in ten, but another choice of orbitals often changes a share by 10 to 60% of itself, and typically moves a centre by 0.1 eV, or by 0.3 for an early metal's d and 0.7 for a metal's p."}, "notes": ["Our DFT code projects the states on free atoms' orbitals, made orthogonal by Löwdin's method, and our own script averages over energy, so counts and shares are approximate.", "A shell's centre is the mean energy of the middle 80% of its filled states, over all its element's atoms, and its marks are the means around their 10% and 90% points. Its count includes its share of the bonds, so a formally empty shell has one too.", "Energies are from the valence-band top, and states are counted down to −12 eV, or −17 for La 5d and Se 4p. A shell may have gaps between its marks, so its centre is a mean and needn't be a level. Weight in a distant band can pull a mark far out, and the centre too.", "The shares of the highest filled and the lowest empty state are means over any states that are degenerate with them. Those within 0.3 eV can differ, since a flatter band nearby can outweigh that state.", "The rest of the states lies in shells that aren't named, such as most elements' outer s, or in no orbital, as between the atoms. Most metals' empty p shells aren't projected on, so their neighbours' counts and shares take in part of that weight.", "The empty d shell of Ca is projected on for the shares, and not for the counts.", "The d shells of Ca and La are wide enough to take in part of the neighbours' states, so their weight in the filled states can be too high.", "The f shell of La is empty in the free atom, so its count is mixed in from other states, and its weight in the filled states depends much on the projection.", "These states are calculated without spin–orbit coupling, which would split Se 4p.", "The remaining notes are on the crystal's structure and ground state.", "r²SCAN+rVV10 puts Cu's and Ag's filled d levels too high, so such a compound's gap is typically 0.6 to 1.1 eV too narrow, and can close."], "caution": "The crystal's structure or ground state is in some doubt; see the notes after the results.", "structure": {"cell": {"a": 8.486, "b": 4.165, "c": 9.228, "beta": 101.42}, "sites": [["Ag", "2e", 0.0893, 0.25, 0.0773], ["Ca", "2e", 0.1843, 0.25, 0.732], ["La", "2e", 0.6735, 0.25, 0.6779], ["Se", "2e", 0.0833, 0.25, 0.364], ["Se", "2e", 0.5839, 0.25, 0.3421], ["Se", "2e", 0.7493, 0.25, 1.0081]], "relaxed_in": "r²SCAN+rVV10", "starting_structure": "a calculated one from the Open Quantum Materials Database"}, "values": {"filled_shells": {"Ag 4d": {"electrons_per_atom": 9.8, "centre_eV": -4.01, "lower_mark_eV": -4.9, "upper_mark_eV": -2.0}, "La 5d": {"electrons_per_atom": 1.9, "centre_eV": null, "lower_mark_eV": null, "upper_mark_eV": -1.2}, "La 4f": {"electrons_per_atom": 0.2, "centre_eV": -1.49, "lower_mark_eV": -3.3, "upper_mark_eV": -0.6}, "Se 4p": {"electrons_per_atom": 4.9, "centre_eV": -2.22, "lower_mark_eV": -4.2, "upper_mark_eV": -0.8}}, "shares_within_0.3_eV_of_the_valence_band_top_percent": {"Se 4p": 71, "Ag 4d": 20, "Ca 3d": 4, "La 5d": 3, "La 4f": 1, "the rest": 2}, "shares_within_0.3_eV_of_the_conduction_band_bottom_percent": {"La 5d": 63, "Ca 3d": 21, "Se 4p": 8, "La 4f": 2, "Ag 4d": 1, "the rest": 5}, "shares_of_the_highest_filled_state_percent": {"Se 4p": 73, "Ag 4d": 20, "Ca 3d": 4, "La 5d": 2, "the rest": 1}, "shares_of_the_lowest_empty_state_percent": {"La 5d": 64, "Ca 3d": 23, "Se 4p": 6, "Ag 4d": 1, "the rest": 6}}, "ground_state": {"method": "r²SCAN+rVV10", "program": "our DFT code", "energy_above_hull_meV_per_atom": 87, "magnetic_order": "none"}, "notes_on_the_results": {"notes": ["Part of La 5d lies far down, among the s bands, which pull its lower mark down to −11.2 eV, and can pull its centre too, which comes out at −3.29 eV, so neither is given as a value.", "The remaining notes are on the crystal's structure and ground state.", "The crystal's relaxation moved far from the starting structure."]}, "run_times": {"this_property": ["Our DFT code, r²SCAN+rVV10 single point with density of states, 2 runs (12 atoms, 54 k-points, 546-point k-mesh for the density of states): 34 to 37 s each on 16 vCPUs (AMD EPYC).", "Of these, the runs added for the analysis of the shells (methods run: r²SCAN+rVV10) used 9.9 vCPU-minutes.", "Of these, the runs added for the analysis of the band edges (methods run: r²SCAN+rVV10) used 9.1 vCPU-minutes.", "A calculation may also rest on runs that weren't added for it."]}}